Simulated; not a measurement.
{"fragment": "CO2", "formula": "CO2", "covered_by": "CO*, 8 in the cell, or 7.8 a nm²", "face": "Ir(111)", "about": "Part of a network of reactions for the thermal atomic layer deposition of Ir on itself. The slab was cut from the crystal at rev-vdW-DF2's lattice (a = 3.859 Å), and is 11.1 Å thick, with its lowest 67% of atoms held. In rev-vdW-DF2's tests of this slab with Cl, CO and an adatom, a finer k-mesh than the energies' moved an energy of adsorption by up to 0.02 eV (1.0%), a wider cell (where the site was the same) by 0.05 eV (2.3%), and more held layers by 0.06 eV (2.9%), where the percentages are of those energies' mean size.", "method": "Plane-wave PAW DFT in our DFT code. rev-vdW-DF2 made the structures and vibrations, from starts that learned potentials proposed, and r²SCAN+rVV10, optB88-vdW and RPBE are single points on those structures. optB88-vdW is close kin to rev-vdW-DF2, so their agreement shows little. RPBE has no dispersion, so it binds large fragments too weakly, to the slab and to each other. A star marks what is adsorbed. Energies are electronic, with no zero-point energy unless they say so. PET-MAD ran with D3 dispersion. The slab is Ir96, with its lowest 64 atoms held, in a cell of 1.03 nm² by 30 Å, with a dipole correction. Its k-mesh is 2×2 shifted for structures and 3×3 shifted for energies, which are extrapolated from a Gaussian smearing of 0.2 eV. Each energy had a search for lower electronic states. rev-vdW-DF2's also tested for a magnet, and the other methods have spin only where it found one. In a bond or a structure the slab's atoms are marked (s) and the layer's (l), and z is from the slab's highest atom under the layer alone. Atoms count as bonded within 1.22 times the sum of their covalent radii plus 0.1 Å, and hollows of different stacking aren't told apart. Wavenumbers are with the slab held still, so by the reduced mass the stretch of a bond to one of its atoms is too low, by up to about half where that atom is much the lighter. The layer is held still too, so the stretch of a heavy atom's bond to one of its light atoms can be several times too low. The layer's copies are spectators, and whatever the equation names is added to them. Every structure has that same count, which stay whole on the slab but are arranged anew, and its energy is taken against the layer alone, as its own search arranged it, which needn't be the lowest way. What is added can squeeze the spectators into the rest of a small cell, which can cost more than on a wide face at this coverage. Only a metal atom that is added, bare or in a complex, may bond to spectators, and not if one of its ligands is their like. Any other bond to one counts as another species, and so as another step. Whether such a layer would form, or last at a process's temperature, isn't tested here.", "the_layer_alone_in_rev-vdW-DF2": {"copies_by_their_bonds": {"C to 1 Ir": 8}}, "known_errors": ["Against 9 binding energies of H, O and small molecules on Ru, Rh and Ir, derived from measurements, the mean absolute error was 0.33 eV (29% of the mean size) in rev-vdW-DF2, 0.49 (43%) in r²SCAN+rVV10, 0.33 (29%) in optB88-vdW and 0.29 (25%) in RPBE. In rev-vdW-DF2, all of them were too strong. RPBE's error is mostly that of NH₃ and two alkanes, which it binds too weakly or not at all. In rev-vdW-DF2, 7 differences between them of over 0.2 eV (0.61 on average) were 25% off, and 100% had the right sign. So rev-vdW-DF2 missed our pass mark (0.2 eV and 25%, with differences under 50% off and 85% right in sign). Trends between faces are barely tested. No measured case had a halogen, a precursor or a large ligand, or was on Mo or a compound.", "That check is of clean faces. Among spectators only two values were checked, water's binding among O on Ru and CO's barrier to burning among O on Rh (with 0.44 of a layer, against the measured 0.5), and the mean absolute error was 0.18 eV (20% of the mean size) in rev-vdW-DF2, 0.33 (37%) in r²SCAN+rVV10, 0.18 (21%) in optB88-vdW and 0.27 (30%) in RPBE. These are too few for a pass.", "A lower arrangement may exist. A fragment that is no step's reactant has seldom had such a start.", "Of 161 random states and tops on covered faces, a search twice as long from another seed found one lower by over 0.1 eV for 29 (18%), by 1.12 eV at most, and only a higher one for 25. It found one for 1 of the 2 that had none.", "In 14 random cases with no spin in the narrower cells, VASP's r²SCAN+rVV10 gave the saddles' heights over their two ends within 0.008 eV of this program's on average (1.0% of their mean size), and 0.04 eV at worst."], "search": "The learned potential PET-MAD relaxed 72 starts, and then 32 changes to the lowest. Another learned potential relaxed the lowest again. DFT relaxed 4 of the proposed structures.", "reaction": "CO2(g) → CO2*", "its_energy_eV": {"covered": {"rev-vdW-DF2": -0.16, "r²SCAN+rVV10": -0.24, "optB88-vdW": -0.25, "RPBE": 0.19, "range": "0.44 eV, 210% of their mean size (0.09 eV without RPBE)", "signs": "differ, but only by RPBE's"}, "clean": {"rev-vdW-DF2": -0.17, "r²SCAN+rVV10": -0.26, "optB88-vdW": -0.22, "RPBE": 0.1}}, "rise_from_the_clean_face_eV": {"rev-vdW-DF2": 0.01, "r²SCAN+rVV10": 0.02, "optB88-vdW": -0.02, "RPBE": 0.09, "range": "0.11 eV, of values near zero (0.04 eV without RPBE)", "signs": "too near zero to tell"}, "in_rev-vdW-DF2": {"bonded": "it lies clear of the slab", "bonded_on_the_clean_face": "no bond to the slab", "bonds_to_the_slab_Å": "none, and the nearest contact is 3.60 Å", "own_bonds_Å": {"O1–C2": 1.17, "C2–O3": 1.17}, "bader_charge_e": -0.01, "bader_charges_e": {"O1": -1.11, "C2": 2.18, "O3": -1.07}, "work_function_eV": {"the_layer_alone": 6.23, "with_it": 6.22}, "wavenumbers_cm-1": "15 25 34 99 115 634 634 1322 2354", "to_the_nearest_spectators_Å": ["O1–O(l) 2.92", "O1–O(l) 2.97", "O1–O(l) 2.97"], "structure_Å": "O1 0.00 0.00 3.34; C2 -0.36 0.01 4.45; O3 -0.72 0.01 5.56; O(l) 2.89 0.01 2.97; O(l) -1.21 -2.68 2.94; O(l) -1.20 2.69 2.95"}, "run_times": ["a search for a fragment's layers with the learned potential PET-MAD (136 atoms): 3,047 s on 16 vCPUs (AMD EPYC).", "anneals by molecular dynamics, and relaxations with a learned potential, and not DFT (112 atoms): 83 s on one shared H100.", "relaxations with a learned potential, and not DFT, 2 runs (112 to 115 atoms): 2 s each on one shared H100.", "rev-vdW-DF2 relaxation of a slab in our DFT code, 8 runs (112 to 115 atoms): 79 to 551 s each on 16 vCPUs (AMD EPYC, Intel Xeon).", "rev-vdW-DF2 single point on a slab in our DFT code, with a search for lower electronic states, 4 runs (112 to 115 atoms): 76 to 1,524 s each on 16 vCPUs (AMD EPYC, Intel Xeon).", "a search for a fragment's poses with the learned potential PET-MAD (99 atoms): 203 s on 16 vCPUs (AMD EPYC).", "a search for a fragment's poses among spectators with the learned potential PET-MAD (115 atoms): 643 s on 16 vCPUs (Intel Xeon).", "r²SCAN+rVV10 single point on a slab in our DFT code, with a search for lower electronic states, 2 runs (112 to 115 atoms): 291 to 306 s each on 16 vCPUs (AMD EPYC).", "optB88-vdW single point on a slab in our DFT code, with a search for lower electronic states, 2 runs (112 to 115 atoms): 125 to 150 s each on 16 vCPUs (Intel Xeon).", "RPBE single point on a slab in our DFT code, with a search for lower electronic states, 2 runs (112 to 115 atoms): 60 to 70 s each on 16 vCPUs (AMD EPYC).", "rev-vdW-DF2 force constants of an adsorbate by finite differences in our DFT code (115 atoms): 844 s on 16 vCPUs (AMD EPYC)."]}